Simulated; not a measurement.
{"formula": "Mn4PaSnS8", "space_group": "R3m", "property": "band gap", "method": {"name": "HSE06, without phonons or spin–orbit coupling", "program": "dft", "known_error": "In our tests HSE06 left no gap in two magnets that are measured to have one of about 1 eV or more."}, "notes": ["The calculation keeps the crystal's symmetry, so it could miss a gap that needs orbitals or charges to order, or atoms to pair.", "The remaining notes are on the crystal's structure and ground state.", "Few compounds of Pa have been made, so a missing competing phase is likelier than usual.", "Without a U, r²SCAN can turn an insulating sulfide or selenide with moments into a metal, as r²SCAN did GaV₄S₈ in our tests, though most such metals had no gap in HSE06 either.", "r²SCAN can give a metal moments that are too large, or that the real one lacks, and can choose the wrong order."], "values": {"band_gap_eV": 0.0}, "structure": {"cell": {"a": 7.564, "c": 18.656}, "sites": [["Mn", "3a", 0, 0, 0], ["Mn", "9b", 0.1607, 0.8393, 0.1993], ["Pa", "3a", 0, 0, 0.3641], ["Sn", "3a", 0, 0, 0.7297], ["S", "3a", 0, 0, 0.1268], ["S", "3a", 0, 0, 0.5954], ["S", "9b", 0.1583, 0.8417, 0.4555], ["S", "9b", 0.1703, 0.8297, 0.9481]], "relaxed_in": "r²SCAN", "starting_structure": "a calculated one from the Alexandria database"}, "ground_state": {"method": "r²SCAN", "program": "dft", "energy_above_hull_meV_per_atom": 64, "band_gap_eV": 0.0, "band_gap_with_spin_orbit_eV": 0.0, "magnetic_order": "ferrimagnetic"}, "notes_on_the_results": {"notes": ["It isn't counted as a half-metal in HSE06: the minority spin has a gap of 0.68 eV, but the Fermi level lies at or beyond its lower edge."]}, "run_times": {"this_property": ["HSE06 single point with band energies (14 atoms, 4×4×4 k-mesh, bands at 3 k-points, spin-polarised): 4.7 min on 16 vCPUs (Intel Xeon).", "HSE06 single point with band energies (14 atoms, 4×4×4 k-mesh, bands at 3 k-points, spin-polarised): 3.0 min on 32 vCPUs (Intel Xeon).", "PBEsol+U single point, 3 runs (14 atoms, 2×2×2 k-mesh, spin-polarised): 10 to 13 s each on 4 vCPUs (Intel Xeon), summing to 36 s.", "PBEsol+U search for the lowest filling of the orbitals (14 atoms, 2×2×2 k-mesh, spin-polarised, light settings): 13 s on 4 vCPUs (Intel Xeon).", "Together these used 2.9 vCPU-hours."]}}